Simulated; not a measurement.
{"formula": "Ba2Au3ZnSn4", "space_group": "P-4m2", "property": "orbital make-up of the electronic states", "method": {"name": "r²SCAN, with Löwdin's projections of the states", "program": "our DFT code", "known_error": "In our tests on 61 crystals, our DFT code and VASP agreed within 0.05 eV on a centre and 1 point on a share nine times in ten, but another choice of orbitals often changes a share by 10 to 60% of itself, and typically moves a centre by 0.1 eV, or by 0.3 for an early metal's d and 0.7 for a metal's p."}, "notes": ["Our DFT code projects the states on free atoms' orbitals, made orthogonal by Löwdin's method, and our own script averages over energy, so counts and shares are approximate.", "A shell's centre is the mean energy of the middle 80% of its filled states, over all its element's atoms, and its marks are the means around their 10% and 90% points. Its count includes its share of the bonds, so a formally empty shell has one too.", "In our tests against measurement (in arXiv:1505.05245 and arXiv:2007.11150), r²SCAN put the d states of Zn and Cd 1.6 to 3.2 eV too high.", "Energies are from the Fermi level, and states are counted down to −12 eV, or −17 for Ba 5p, Zn 3d, Sn 5s and Sn 5p. A shell may have gaps between its marks, so its centre is a mean and needn't be a level. Weight in a distant band can pull a mark far out, and the centre too.", "Densities of states are of both spins, and are converged to about 5%, except beside narrow peaks and in dips. Those at the Fermi level are averaged over about 0.1 eV, so beside a steep edge they take in its tail.", "The rest of the states lies in shells that aren't named, such as most elements' outer s, or in no orbital, as between the atoms. Most metals' empty p shells aren't projected on, so their neighbours' counts and shares take in part of that weight.", "The empty d shell of Ba is projected on for the shares, and not for the counts.", "The d shell of Ba is wide enough to take in part of the neighbours' states, so its weight at the Fermi level can be too high.", "These states are calculated without spin–orbit coupling, which would split Au 5d, Ba 5p and Sn 5p."], "structure": {"cell": {"a": 4.785, "c": 11.397}, "sites": [["Ba", "2g", 0, 0.5, 0.2428], ["Au", "1a", 0, 0, 0], ["Au", "2g", 0, 0.5, 0.6323], ["Zn", "1b", 0.5, 0.5, 0], ["Sn", "1c", 0.5, 0.5, 0.5], ["Sn", "1d", 0, 0, 0.5], ["Sn", "2g", 0, 0.5, 0.8736]], "relaxed_in": "r²SCAN", "starting_structure": "a calculated one from the Alexandria database"}, "values": {"filled_shells": {"Ba 5p": {"electrons_per_atom": 6.0, "centre_eV": -13.72, "lower_mark_eV": -13.8, "upper_mark_eV": -13.3}, "Au 5d": {"electrons_per_atom": 9.7, "centre_eV": -4.88, "lower_mark_eV": -5.7, "upper_mark_eV": -3.6}, "Zn 3d": {"electrons_per_atom": 10.0, "centre_eV": -7.44, "lower_mark_eV": -7.7, "upper_mark_eV": -7.2}, "Sn 5s": {"electrons_per_atom": 1.7, "centre_eV": -7.26, "lower_mark_eV": -9.4, "upper_mark_eV": -2.3}, "Sn 5p": {"electrons_per_atom": 3.3, "centre_eV": -2.72, "lower_mark_eV": -6.5, "upper_mark_eV": -0.5}}, "states_at_the_fermi_level_per_eV_per_atom": 0.37, "mean_states_per_eV_per_atom_in_ranges_from_the_fermi_level": {"−1.5 to 0 eV": 0.5, "−0.3 to 0 eV": 0.38, "0 to 0.3 eV": 0.39, "0 to 1.5 eV": 0.28}, "shares_at_the_fermi_level_percent": {"Sn 5p": 54, "Ba 5d": 20, "Au 5d": 9, "Sn 5s": 6, "the rest": 12}, "states_at_the_fermi_level_per_eV_per_atom_of_its_element": {"Ba 5d": 0.37, "Au 5d": 0.1, "Zn 3d": 0.009, "Sn 5s": 0.051, "Sn 5p": 0.49}}, "ground_state": {"method": "r²SCAN", "program": "our DFT code", "energy_above_hull_meV_per_atom": 0, "magnetic_order": "none"}, "notes_on_the_results": {"notes": ["Within 1.5 eV of the Fermi level the density of states, per eV and atom and averaged over about 0.1 eV, is highest (0.59) at −1.30 eV. It stays above half of that from −2.88 to +0.62 eV, which reaches beyond those 1.5 eV. Within 1.5 eV of the Fermi level it is lowest (0.18) at +1.30 eV."]}, "run_times": {"this_property": ["Our DFT code, r²SCAN single point with density of states, 2 runs (10 atoms, 192 k-points, 1,176-point k-mesh for the density of states): 37 to 38 s each on 16 vCPUs (AMD EPYC).", "Of these, the runs added for the analysis of the shells (methods run: r²SCAN) used 9.9 vCPU-minutes.", "Of these, the runs added for the analysis of the Fermi level (methods run: r²SCAN) used 10 vCPU-minutes.", "A calculation may also rest on runs that weren't added for it."]}}